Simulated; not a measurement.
{"formula": "Mn5Si3O12", "space_group": "I4_1/acd", "property": "relaxed structure and ground state", "method": {"name": "vdW-DF2", "program": "VASP 6.6.1", "in_general": "The crystal is relaxed with density functional theory in VASP, a plane-wave PAW code, using vdW-DF2, a nonlocal van der Waals functional, with spin. DFT starts from a learned potential's guess (PET-MAD or PET-OMat) where that lies near the starting structure, and from the starting structure too where the guess goes far. A few collinear magnetic orders are tried wherever a moment survives, and the relaxation keeps the starting symmetry unless such an order lowers it. All this is at 0 K, for perfectly ordered crystals, without zero-point energy, spin–orbit coupling or a Hubbard U. VASP gives the energies, forces and stresses, and our own optimiser moves the atoms and the cell, with the stress corrected for the finite cutoff.", "caveats": ["This functional's exchange is a GGA's, which makes a magnetic insulator's gap far too narrow, or closes it. In our test rev-vdW-DF2 gave NiCl₂ 1.0 eV, where HSE06 gave 4.2."]}, "notes": ["This functional's exchange is a GGA's, which makes a magnetic insulator's gap far too narrow, or closes it. In our test rev-vdW-DF2 gave NiCl₂ 1.0 eV, where HSE06 gave 4.2."], "structure": {"origin_choice": 2, "cell": {"a": 11.813, "c": 12.692}, "sites": [["Mn", "8b", 0, 0.25, 0.125], ["Mn", "16c", 0, 0, 0], ["Mn", "16e", 0.1214, 0, 0.25], ["Si", "8a", 0, 0.25, 0.375], ["Si", "16e", 0.3762, 0, 0.25], ["O", "32g", 0.0345, 0.0573, 0.6641], ["O", "32g", 0.0491, 0.153, 0.9588], ["O", "32g", 0.1557, 0.0324, 0.4533]], "relaxed_in": "vdW-DF2", "starting_structure": "a measured one from the Crystallography Open Database", "before_relaxation": {"space_group": "Ia-3d", "cell": {"a": 11.801}, "sites": [["Mn", "16a", 0, 0, 0], ["Mn", "24c", 0.125, 0, 0.25], ["Si", "24d", 0.375, 0, 0.25], ["O", "96h", 0.0362, 0.0516, 0.6569]]}}, "values": {"volume_Å3_per_atom": 11.07, "density_g_per_cm3": 4.13, "formation_energy_eV_per_atom": -2.261, "band_gap_eV": 0.77, "least_direct_gap_eV": 0.77, "magnetic_order": "ferrimagnetic", "net_spin_moment_μB_per_formula_unit": 3.0, "largest_atomic_spin_moment_μB": 4.34}, "measured": ["Measured at 298 K, in space group Ia-3d: a = 11.801 Å (Arlt et al., Physics and Chemistry of Minerals, 1998; COD 9006585). That crystal was made under high pressure. The relaxed volume is 7.8% larger. The relaxed crystal is less symmetric than the measured one: its cell's shape differs by strains of up to 4.8%, and its atoms are displaced by up to 0.11 Å."], "notes_on_the_results": {"notes": ["Relaxed Mn₅Si₃O₁₂: space group I4_1/acd, 80 atoms in the primitive cell, 11.07 Å³ per atom, 4.13 g/cm³", "The crystal began in space group Ia-3d with 80 atoms in the primitive cell, and lost some of that symmetry.", "Neighbours: Mn1 and Mn3 have 8 O at 2.24 to 2.64 Å. Mn2 has 6 O (4 at 1.97 and 2 at 2.23 Å) [MnO₆ octahedron, uneven bonds]. Si1 and Si2 have 4 O at 1.66 to 1.68 Å [SiO₄ tetrahedron, angles 97 to 117°]. O1 has 1 Si at 1.66 Å and 3 Mn (1 at 2.23, 1 at 2.24 and 1 at 2.37 Å). O2 has 1 Si at 1.67 Å and 3 Mn (1 at 1.97, 1 at 2.45 and 1 at 2.47 Å). O3 has 1 Si at 1.68 Å and 3 Mn (1 at 1.97, 1 at 2.28 and 1 at 2.64 Å). The shortest Mn–Si distance is 2.90 Å, Mn–Mn 3.32 Å and Si–Si 3.66 Å.", "Formation energy: −2.261 eV per atom, from antiferromagnetic γ-Mn (space group I4/mmm, not its usual form), Si (space group Fd-3m) and O₂ molecules.", "Magnetism: undecided, since a doubled cell would be over our limit of 80 atoms, and so no order that alternates from cell to cell was tried. The results here are for the lowest order that was found without doubling the cell, which is ferrimagnetic, with a net moment of 3.00 μB per formula unit (μ₀M = 0.158 T). Spins are opposed in all of the Mn2–Mn3 pairs at 3.32 Å and in none of the Mn1–Mn2 pairs at 3.35 Å. The moments within atomic spheres, whose radii are about 0.4 of each atom's shortest bond and so grow with it, are Mn2 3.22, Mn3 −4.22, Mn1 4.34, O1 0.05 μB.", "This is the lowest state found from 14 collinear starts. On the structure to which parallel spins first relaxed, rougher runs with fewer k-points give the states these energies in meV per Mn, by the share of Mn–Mn pairs that are opposed: this order (2/3 at 3.38 Å and 2/3 at 3.70 Å), −13.4; 1/3 at 3.38 Å and 2/3 at 3.70 Å, −10.3; all at 3.38 Å and none at 3.70 Å, −8.9; parallel, 0. With each relaxed and with the full k-points, this state lies 12.2 meV per Mn below parallel spins. The list leaves out further states, from +9.7 up.", "Parallel spins gain 56 meV per Mn on leaving the crystal's symmetry, under which the electrons share a degenerate level's orbitals equally. That comes from filling some of those orbitals rather than others, together with the distortion, and mostly from the filling if the atoms hardly move. The comparison of the orders allows for it.", "Band gap (vdW-DF2): 0.77 eV, direct, at Γ. Both edges belong to the majority spin."]}, "run_times": {"this_calculation": ["The learned potential PET-OMat, first guess at the structure, which DFT may not use (80 atoms): 8 s on 4 vCPUs (Intel Xeon).", "VASP, vdW-DF2 single point, 25 runs (80 atoms, spin-polarised): from 11 min to 56 min (both of those: 3×3×3 k-mesh, light settings) on 32 vCPUs, summing to 11 h.", "The learned potential PET-OMat, finite-difference Hessian to precondition DFT's relaxation, 6 runs (80 atoms): 11 to 25 s each on 4 vCPUs, summing to 1.9 min.", "VASP, vdW-DF2 relaxation, 6 runs (80 atoms, spin-polarised): from 44 min (3×3×3 k-mesh, 4 steps) to 8.4 h (3×3×3 k-mesh, 24 steps) on 32 vCPUs, summing to 17 h.", "VASP, vdW-DF2 single point with band energies (80 atoms, 3×3×3 k-mesh, bands at 46 k-points, spin-polarised): 3.4 h on 32 vCPUs (Intel Xeon).", "Together these used 1004 vCPU-hours."]}}